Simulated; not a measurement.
{"subject": "Diffusion of one Zr adatom on bare TiC(100)", "series": ["Adatoms on bare TiC(100), in which the adatom changes", "Zr adatoms on bare faces of compounds and semiconductors, in which the substrate changes"], "substrate": "The cell has Ti₃₆C₃₆ and one adatom, in 9.17 × 9.17 Å at 90°, and is 22.0 Å high. The slab was cut from the bulk crystal, with 4 atomic layers. The lowest 2 are held at the bulk's places. Its lattice constants are r²SCAN+rVV10's. The clean slab was relaxed in each semilocal method, also from one random shake, which found nothing lower by over 0.02 eV.", "method": {"r²SCAN+rVV10": "Plane-wave PAW in the DFT code, with a cutoff of 450 eV (the middle of a smooth one), 4 × 4 k-points shifted off Γ, Gaussian smearing of 0.15 eV extrapolated to zero, and a dipole correction. Spin is collinear, with a free moment. Each site and saddle is converged to 0.03 eV/Å on DFT's own forces, and each saddle's DFT curvature along its path is negative or nearly zero, unless a doubt says otherwise. Forces had an SCF tolerance of 1e-6 eV an atom, which is looser than the default. Each energy had the default, and the program's search for lower electronic states.", "rev-vdW-DF2": "Converged in the same way in the same cell, with a cutoff of 420 eV. Its points began at r²SCAN+rVV10's, and it had no search of its own for other sites or paths.", "RPBE": "Converged in the same way in the same cell, with a cutoff of 420 eV. Its points began at r²SCAN+rVV10's, and it had no search of its own for other sites or paths.", "search": "The learned potential PET-MAD-S v1.6.0 and then PET-OMat-S v1.0.0, corrected to this case's 14 r²SCAN+rVV10 points, proposed the structures. From 6 unlike places it found 2 sites and traced 2 paths between sites. Exchange with the surface's atoms isn't covered. Every energy here is DFT's, but which sites a saddle joins, and the stability of each point in other directions, rest on that corrected potential.", "left_out": "The energies have no zero-point or thermal part, and no spin–orbit coupling. The cell is neutral, and the surface has no defects but those named."}, "known_errors": ["Against 87 measured barriers on flat faces, mostly of metals, r²SCAN+rVV10's median error is 26% (0.08 eV), more often too high than too low, which misses our mark of 20%. Between cases that share an adatom or a substrate and differ by over 0.1 eV, it has the right order in 169 of 186 pairs, with a mean error of 47% of the mean difference. The measurements have errors too, and those of different laboratories sometimes differ severalfold. Only 9 of them aren't on metals (Ge(001), Si(001), TiO2(110), graphene), and there the median error is 31% (0.09 eV), or 26% in PBEsol.", "Against 26 measured adsorption energies of metal atoms, nearly all on metals, r²SCAN+rVV10's median error is 26% (0.53 eV; always guessing the measured median gives 15%), and it binds too strongly in 21. That misses our mark of 10%.", "A harder search from other starts, begun on another potential, was made for 19 random cases of this sort (4 slower ones, on the less symmetric faces above all, had not ended, and may do worse). It changed 1 of 18 barriers by over 0.03 eV (+0.12 eV), and 3 more had a value in only one of the searches. Rearranged structures are only met by chance, and it met one over 0.1 eV below the usual search's lowest in 4 of those cases. In one its lowest site was 0.1 eV (3%) lower.", "Thicker or wider slabs of this sort weren't tried with an adatom."], "meanings": "An adsorption energy is from the clean slab and the free atom, and is negative where the atom binds. A barrier for hopping is the highest saddle on the lowest route that was found from the adatom's lowest site to a copy of it, less that site's energy. A structure counts as rearranged, and not as a site, if an atom of the slab has left its place, or if the adatom lies over 2 Å below where it would touch the slab from above (by covalent radii).", "energies_eV": {"barrier for hopping, in the easiest direction": {"r²SCAN+rVV10": 0.52, "rev-vdW-DF2": 0.534, "RPBE": 0.571}, "adsorption energy": {"r²SCAN+rVV10": -4.61, "rev-vdW-DF2": -4.989, "RPBE": -4.239}}, "agreement_between_methods": ["The barrier for hopping spans 0.051 eV among these 3 methods, or 9% of their mean size.", "The adsorption energy spans 0.750 eV among these 3 methods, or 16% of their mean size.", "They agree on the sign of each energy that more than one of them gives."], "rates_per_second": {"about": "At 25, 100, 250 and 400 °C, for crossing one copy of that saddle from the site that its barrier counts from, by transition-state theory with no tunnelling or recrossing. Every method takes r²SCAN+rVV10's prefactors, which treat the adatom alone, on a held slab, as a quantum harmonic oscillator. The prefactors haven't been checked against measurements, and an error of 0.1 eV in a barrier changes a rate 49-fold at 25 °C and 5.6-fold at 400 °C.", "hopping, in the easiest direction": {"prefactor": "8.6e12, 8.5e12, 8.5e12, 8.5e12 (from vibrations of 3.4, 3.6 and 7.2 THz at the site, and 1.4 and 7.6 THz across the saddle)", "r²SCAN+rVV10": "1.4e4, 8.1e5, 8.3e7, 1.1e9", "rev-vdW-DF2": "8.1e3, 5.2e5, 6.1e7, 8.5e8", "RPBE": "1.9e3, 1.7e5, 2.7e7, 4.5e8", "fastest_over_slowest": "7.3, 4.9, 3.1, 2.4"}}, "routes_in_r²SCAN+rVV10": {"barrier for hopping, in the easiest direction": "Routes of this height span the whole plane. On the corrected potential one of them has 2 moves, of 1.5 and 1.5 Å, and advances by (0.0, -3.0) Å."}, "sites_and_saddles_in_r²SCAN+rVV10": {"lowest site": {"nearest_neighbours_A": "2 C at 2.18, 2 Ti at 2.64", "height_over_the_clean_slab's_outermost_atom_A": 1.88, "most_displaced_atom_of_the_slab": "C, by 0.28 Å", "adatom's_Bader_charge_e": 1.12, "adatom's_Hirshfeld_moment_muB": 1.14, "cell's_moment_muB": 1.72, "change_in_the_work_function_eV": -1.55, "atoms_around_the_adatom_A": "Zr 0.00 0.00 0.00; C -1.48 0.00 -1.60; C 1.48 0.00 -1.60; Ti 0.00 1.66 -2.05; Ti 0.00 -1.67 -2.05; C 1.53 3.08 -1.89; C -1.53 3.08 -1.89; C 1.53 -3.08 -1.89; C -1.53 -3.08 -1.89; Ti 3.06 1.55 -1.95; Ti -3.06 1.55 -1.95; Ti 3.06 -1.55 -1.95; Ti -3.06 -1.55 -1.95"}, "saddle of the hop": {"energy_over_the_lowest_site_eV": 0.52, "nearest_neighbours_A": "1 C at 1.97, 2 Ti at 2.97", "height_over_the_clean_slab's_outermost_atom_A": 2.01, "most_displaced_atom_of_the_slab": "Ti, by 0.08 Å", "adatom's_Bader_charge_e": 0.85, "adatom's_Hirshfeld_moment_muB": 1.4, "cell's_moment_muB": 1.85, "change_in_the_work_function_eV": -1.56, "adatom's_rough_share_of_the_motion_along_the_path": 0.96, "atoms_around_the_adatom_A": "Zr 0.00 0.00 0.00; C 0.26 0.00 -1.95; Ti -1.34 1.58 -2.13; Ti -1.34 -1.59 -2.13; Ti 1.81 1.57 -2.12; Ti 1.81 -1.57 -2.12; C -2.82 0.00 -1.96; C 0.24 3.07 -1.99; C 0.24 -3.07 -1.99; C 3.31 0.00 -2.00"}}, "clean_surface": {"work_function_eV": {"r²SCAN+rVV10": 4.51, "rev-vdW-DF2": 4.66, "RPBE": 4.27}, "top_layer's_d_band_centre_from_the_Fermi_level_eV": {"r²SCAN+rVV10": {"Ti": 1.91}}}, "free_atom": {"moment_muB": {"r²SCAN+rVV10": 4.0, "rev-vdW-DF2": 2.0, "RPBE": 2.0}, "note": "Each is that method's lowest state, while the real atom has 2 unpaired electrons (by ASE's table)."}, "run_times": ["r²SCAN+rVV10 relaxation of a clean slab (72 atoms): 227 s on 16 vCPUs (AMD EPYC).", "search for sites and paths on the learned potential PET-MAD-S v1.6.0 (73 atoms): 59 s on 8 vCPUs (Intel Xeon).", "r²SCAN+rVV10 single points that steer the search in the DFT code, 4 runs (73 atoms): 12 to 19 s each on one H100.", "search for sites and paths on the learned potential PET-OMat-S v1.0.0, corrected to the DFT points so far, 4 runs (73 atoms): 66 to 138 s each on 8 vCPUs (Intel Xeon).", "r²SCAN+rVV10 points that settle a minimum, and its search for lower states, in the DFT code, 2 runs (73 atoms): 29 to 34 s each on one H100.", "r²SCAN+rVV10 points that settle a saddle, and its search for lower states, in the DFT code (73 atoms): 44 s on one H100.", "r²SCAN+rVV10 single point of a clean slab, with the search for lower states, in the DFT code (72 atoms): 916 s on 16 vCPUs (Intel Xeon).", "r²SCAN+rVV10 states of a free atom in the DFT code (1 atoms): 291 s on 8 vCPUs (AMD EPYC).", "r²SCAN+rVV10 single points for the adatom's vibrations in the DFT code, 2 runs (73 atoms): 31 to 33 s each on one H100.", "rev-vdW-DF2 relaxation of a clean slab, 2 runs (72 atoms): 14 to 147 s each on 16 vCPUs (AMD EPYC).", "rev-vdW-DF2 single point of a clean slab, with the search for lower states, in the DFT code (72 atoms): 226 s on 16 vCPUs (Intel Xeon).", "rev-vdW-DF2 states of a free atom in the DFT code (1 atoms): 60 s on 8 vCPUs (AMD EPYC).", "rev-vdW-DF2 points that settle a minimum, and its search for lower states, in the DFT code (73 atoms): 24 s on one H100.", "rev-vdW-DF2 points that settle a saddle, and its search for lower states, in the DFT code (73 atoms): 36 s on one H100.", "RPBE relaxation of a clean slab, 2 runs (72 atoms): 15 to 129 s each on 16 vCPUs (AMD EPYC).", "RPBE single point of a clean slab, with the search for lower states, in the DFT code (72 atoms): 181 s on 16 vCPUs (Intel Xeon).", "RPBE states of a free atom in the DFT code (1 atoms): 22 s on 8 vCPUs (AMD EPYC).", "RPBE points that settle a minimum, and its search for lower states, in the DFT code (73 atoms): 25 s on one H100.", "RPBE points that settle a saddle, and its search for lower states, in the DFT code (73 atoms): 30 s on one H100."]}